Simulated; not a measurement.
{"formula": "Na2VAs2", "space_group": "Ibam", "property": "band gap", "method": {"name": "HSE06, without phonons or spin–orbit coupling", "program": "dft", "known_error": "In our tests on 44 magnetic insulators of 3d metals, HSE06 missed the measured gap, mostly an edge of absorption, by 0.7 eV on average, and was usually too wide."}, "notes": ["Whether the gap is direct is judged in the zone of the magnetic cell, which is twice as large as the crystal's primitive cell and folds its bands.", "HSE06 can open a false gap in a magnetic chalcogenide, pnictide or intermetallic compound of V, Cr, Fe, Co or Ni that is really a metal, or make a real gap far too wide: in one of our tests three times the measured one.", "The remaining notes are on the crystal's structure and ground state.", "r²SCAN can choose the wrong magnetic order, or give one to a crystal that really has none."], "caution": "The crystal's structure or ground state is in some doubt; see the notes after the results.", "structure": {"cell": {"a": 6.486, "b": 12.392, "c": 5.985}, "sites": [["Na", "8j", 0.1678, 0.3485, 0], ["V", "4a", 0, 0, 0.25], ["As", "8j", 0.2065, 0.1056, 0]], "relaxed_in": "r²SCAN", "starting_structure": "a calculated one from the Alexandria database"}, "values": {"band_gap_eV": 0.97, "gap_type": "direct", "least_direct_gap_eV": 0.97}, "ground_state": {"method": "r²SCAN", "program": "dft", "energy_above_hull_meV_per_atom": 0, "band_gap_eV": 0.26, "magnetic_order": "antiferromagnetic"}, "notes_on_the_results": {"notes": ["The remaining notes are on the crystal's structure and ground state.", "Calculated moments can open a gap as narrow as this crystal's in one that is really a metal, as r²SCAN's do in TaSe₂, though a real gap may also be wider."]}, "run_times": {"this_property": ["HSE06 single point with band energies, 2 runs (20 atoms, 25 k-points, spin-polarised): 74 s (bands at 6 k-points) and 1.7 min (bands at 5 k-points) on 16 vCPUs (AMD EPYC).", "HSE06 single point (20 atoms, 25 k-points, spin-polarised): 37 s on 16 vCPUs (AMD EPYC).", "Together these used 57 vCPU-minutes."]}}